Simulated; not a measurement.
{"formula": "La2Ti3O9", "space_group": "C2/m", "property": "effective masses", "method": {"name": "r²SCAN without spin–orbit coupling or phonons, as the bare bands' conductivity masses, averaged over each edge's carriers at 300 K", "program": "The DFT code and BoltzTraP2 26.3.1", "known_error": "In our tests against HSE06 with spin–orbit coupling, r²SCAN's mean masses were 8% off for the electrons of 12 semiconductors and 13% off for the holes of nine, which were mostly too light."}, "notes": ["A carrier's mass is the harmonic mean over directions.", "The distance to the next band is the least at one k-point, among the states within 0.1 eV of the edge.", "Values are capped at 50 mₑ. A heavier mass is only rough, and the interpolation's noise can make it far too light.", "The calculated cell is nearly 3 copies of a smaller one. That folds the bands, so the next band can be the same one, brought from another wavevector.", "The remaining notes are on the crystal's structure and ground state.", "The gap in r²SCAN is typically 20 to 30% too narrow, by our tests."], "values": {"electron_mass_mₑ": 0.78, "electron_masses_by_direction_mₑ": {"along b": 0.5, "along a": 0.54, "normal to the ab plane": "over 50"}, "electron_density_of_states_mass_mₑ": 1.9, "effective_density_of_conduction_states_at_300_K_per_cm3": 6.4e+19, "distance_to_the_next_conduction_band_eV": 0.05, "hole_mass_mₑ": 2.1, "hole_masses_by_direction_mₑ": {"at 10° from the normal to the ab plane": 1.6, "at 10° from a": 2.5, "along b": 2.5}, "hole_density_of_states_mass_mₑ": 8.0, "effective_density_of_valence_states_at_300_K_per_cm3": 5.7e+20, "distance_to_the_next_valence_band_eV": 0.0}, "structure": {"cell": {"a": 16.408, "b": 5.463, "c": 9.528, "beta": 125}, "sites": [["La", "2a", 0, 0, 0], ["La", "2d", 0, 0.5, 0.5], ["La", "4i", 0.1683, 0, 0.5017], ["Ti", "4i", 0.0907, 0, 0.76], ["Ti", "4i", 0.2477, 0, 0.2323], ["Ti", "4i", 0.4182, 0, 0.7553], ["O", "2b", 0, 0.5, 0], ["O", "2c", 0, 0, 0.5], ["O", "4i", 0.1543, 0, 0.9972], ["O", "4i", 0.3293, 0, 0.5001], ["O", "8j", 0.0083, 0.242, 0.2669], ["O", "8j", 0.1591, 0.2511, 0.7263], ["O", "8j", 0.1665, 0.2397, 0.2588]], "relaxed_in": "r²SCAN", "starting_structure": "a calculated one from the Materials Project"}, "ground_state": {"method": "r²SCAN", "program": "dft", "energy_above_hull_meV_per_atom": 31, "magnetic_order": "none"}, "notes_on_the_results": {"notes": ["Electrons: 0.50 mₑ along b, 0.54 along a and 280 normal to the ab plane, with a harmonic mean of 0.78. Their density-of-states mass, with all bands and valleys, is 1.86 mₑ. At the edge's own wavevector, the next band lies 0.08 eV higher. Among the states within 0.1 eV of the edge, that vertical distance falls to about 0.05 eV."]}, "run_times": {"this_property": ["r²SCAN single point with band energies, 6 runs (28 atoms, 36 k-points): from 13 s (bands at 43 k-points) to 41 s (bands at 320 k-points) on 16 vCPUs (AMD EPYC), summing to 3.1 min.", "BoltzTraP2, band interpolation and Boltzmann transport (28 atoms, 12 bands, 730 irreducible k-points): 33 s on 4 vCPUs (AMD EPYC).", "Together these used 53 vCPU-minutes."]}}